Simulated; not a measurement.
{"formula": "Mg2SeS", "space_group": "R-3m", "property": "Seebeck coefficient against doping and temperature", "of": {"carriers": "electrons"}, "method": {"name": "Boltzmann equation at a constant relaxation time, on r²SCAN's bands with spin–orbit coupling", "program": "The DFT code and BoltzTraP2 26.3.1"}, "notes": ["BoltzTraP2 interpolated the bands from 214 k-points that symmetry leaves distinct, and misses further points near the edges by about 1 meV.", "Each mass is that of one parabolic band with as many electrons and the same conductivity or Seebeck coefficient.", "The values without an axis are for grains of all orientations side by side.", "While one sign of carrier conducts, the coefficient depends on how the relaxation time changes with energy, and not on its length. The second set of values has scattering in proportion to the density of states, which in doped crystals missed measurements by more, nearly always falling short, and sometimes had the wrong sign.", "The highest power factor is sought among the dopings of 10¹⁷ to 10²¹ per cm³ that give the coefficient the carriers' own sign, and leave the Fermi level within 0.5 eV of the gap.", "Doping only moves the Fermi level in the static crystal's bands, which is crude at 10²¹ per cm³. Phonon drag and polarons are left out, and whether the crystal can be so doped or so heated isn't calculated.", "The remaining notes are on the crystal's structure and ground state.", "The gap in r²SCAN is typically 20 to 30% too narrow, by our tests."], "caution": "Some of these results are doubtful; see the notes after them.", "structure": {"cell": {"a": 3.775, "c": 18.497}, "sites": [["Mg", "6c", 0, 0, 0.2469], ["Se", "3a", 0, 0, 0], ["S", "3b", 0, 0, 0.5]], "relaxed_in": "r²SCAN", "starting_structure": "a calculated one from the Alexandria database"}, "values": {"net_doping_per_cm3": [1e+18, 1e+19, 1e+20, 1e+21], "seebeck_coefficient_microvolt_per_K": {"300 K": [-448, -254, -93, -23], "600 K": [-539, -342, -159, -46], "900 K": [-593, -396, -206, -68]}, "seebeck_coefficient_with_scattering_by_density_of_states_microvolt_per_K": {"300 K": [-399, -209, -63, -10], "600 K": [-490, -294, -118, -21], "900 K": [-542, -345, -159, -35]}, "seebeck_coefficient_by_axis_microvolt_per_K": {"a": {"300 K": [-448, -255, -93, -23], "600 K": [-539, -342, -160, -46], "900 K": [-593, -396, -206, -68]}, "c": {"300 K": [-448, -254, -93, -23], "600 K": [-539, -342, -159, -46], "900 K": [-593, -395, -206, -68]}}, "conductivity_over_relaxation_time_1e18_per_ohm_m_s": {"300 K": [0.084, 0.84, 8.1, 69], "600 K": [0.081, 0.81, 8.0, 69], "900 K": [0.079, 0.79, 7.7, 68]}, "conductivity_over_relaxation_time_by_axis_1e18_per_ohm_m_s": {"a": {"300 K": [0.085, 0.84, 8.2, 70], "600 K": [0.082, 0.82, 8.0, 69], "900 K": [0.079, 0.79, 7.8, 69]}, "c": {"300 K": [0.083, 0.83, 8.0, 68], "600 K": [0.08, 0.8, 7.8, 68], "900 K": [0.078, 0.78, 7.6, 67]}}, "fermi_level_above_the_conduction_band_bottom_eV": {"300 K": [-0.07, 0.0, 0.1, 0.46], "600 K": [-0.19, -0.07, 0.08, 0.46], "900 K": [-0.34, -0.16, 0.05, 0.45]}, "conductivity_mass_in_electron_masses": {"300 K": [0.33, 0.34, 0.35, 0.41], "600 K": [0.35, 0.35, 0.35, 0.41], "900 K": [0.36, 0.36, 0.36, 0.41]}, "seebeck_mass_in_electron_masses": {"300 K": [0.7, 0.71, 0.71, 0.76], "600 K": [0.71, 0.71, 0.72, 0.77], "900 K": [0.72, 0.72, 0.73, 0.78]}, "highest_power_factor_over_relaxation_time_1e10_W_per_m_K2_s": {"300 K": 7.4, "600 K": 21, "900 K": 37}, "doping_at_that_power_factor_per_cm3": {"300 K": 5e+19, "600 K": 2e+20, "900 K": 3e+20}, "seebeck_coefficient_at_that_power_factor_microvolt_per_K": {"300 K": -132, "600 K": -131, "900 K": -135}, "gap_of_these_bands_eV": 2.53}, "ground_state": {"method": "r²SCAN", "program": "dft", "energy_above_hull_meV_per_atom": 19, "magnetic_order": "none"}, "notes_on_the_results": {"notes": ["The bands have a gap of 2.53 eV, against a gap of 2.66 eV without spin–orbit coupling.", "Within 0.3 eV of their bottom, the conduction bands have minima at the zone-boundary point k = (0, 0.5, 1) (3 valleys). Here k is in the reciprocal axes of the conventional cell. Valleys with a barrier of under 15 meV between them count as one."], "on_the_method": {"known_error": "In our only tests with gaps over 1 eV in r²SCAN, on three oxides and TiCoSb, whose gaps reach 2.2 eV, it fell short of all 14 measured coefficients, typically by a third."}}, "run_times": {"this_property": ["r²SCAN+SOC single point with band energies, 2 runs (4 atoms, 108 k-points): 10 s (bands at 58 k-points) and 11 s (bands at 74 k-points) on 4 vCPUs (AMD EPYC).", "r²SCAN+SOC single point with band energies (4 atoms, 108 k-points, bands at 122 k-points): 7 s on 16 vCPUs (AMD EPYC).", "BoltzTraP2, band interpolation and Boltzmann transport (4 atoms, 4 bands, 214 irreducible k-points): 5 s on 4 vCPUs (Intel Xeon).", "BoltzTraP2, band interpolation and search for valleys (4 atoms, 4 bands, 214 irreducible k-points): 4 s on 4 vCPUs (Intel Xeon).", "Together these used 3.9 vCPU-minutes."]}}